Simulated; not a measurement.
{"formula": "BiAuO2", "space_group": "P2_1/m", "property": "effective masses", "method": {"name": "r²SCAN without spin–orbit coupling or phonons, as the bare bands' conductivity masses, averaged over each edge's carriers at 300 K", "program": "The DFT code and BoltzTraP2 26.3.1", "known_error": "Without spin–orbit coupling, masses in compounds of Tl, Pb, Bi, Po or At can be far off, and in our tests on two lead chalcogenides were about four times the measured ones or more."}, "notes": ["The layers lie in the ab plane.", "A carrier's mass is the harmonic mean over directions.", "The distance to the next band is the least at one k-point, among the states within 0.1 eV of the edge.", "Spin–orbit coupling on its heavy atoms can change the masses markedly.", "Coordinates of k are in the reciprocal axes of the conventional cell.", "The remaining notes are on the crystal's structure and ground state.", "In our tests on compounds of Rh, Ir, Pd, Pt or Au with oxygen or a halogen, the gap in r²SCAN was typically 30 to 50% narrower than HSE06's, which may itself be too wide.", "With spin–orbit coupling a gap in r²SCAN is usually too narrow, so it needn't be nearer the real one than the gap without."], "caution": "The crystal's structure or ground state is in some doubt; see the notes after the results.", "structure": {"cell": {"a": 6.435, "b": 3.612, "c": 6.717, "beta": 116.11}, "sites": [["Bi", "2e", 0.0695, 0.25, 0.2657], ["Au", "2e", 0.4706, 0.25, 0.8115], ["O", "2e", 0.1215, 0.25, 0.6925], ["O", "2e", 0.8172, 0.25, 0.9171]], "relaxed_in": "r²SCAN", "starting_structure": "a calculated one from the Materials Project"}, "values": {"electron_mass_mₑ": 0.35, "electron_masses_by_direction_mₑ": {"at 9° from the normal to the ab plane": 0.21, "along b": 0.45, "at 9° from a": 0.69}, "electron_mass_within_layers_mₑ": 0.53, "electron_density_of_states_mass_mₑ": 0.39, "effective_density_of_conduction_states_at_300_K_per_cm3": 6.1e+18, "conduction_bottom_at": "zone-boundary point k = (0.5, 0, 0)", "distance_to_the_next_conduction_band_eV": 1.27, "hole_mass_mₑ": 1.0, "hole_masses_by_direction_mₑ": {"along b": 0.61, "at 8° from the normal to the bc plane": 1.0, "at 8° from c": 4.2}, "hole_mass_within_layers_mₑ": 0.78, "hole_density_of_states_mass_mₑ": 2.2, "effective_density_of_valence_states_at_300_K_per_cm3": 8e+19, "valence_top_at": "near k = (0.49, 0.38, −0.48)", "distance_to_the_next_valence_band_eV": 0.37}, "ground_state": {"method": "r²SCAN", "program": "dft", "energy_above_hull_meV_per_atom": 49, "magnetic_order": "none"}, "notes_on_the_results": {"notes": ["The remaining notes are on the crystal's structure and ground state.", "Learned potentials relaxed some other structures of this formula and put them higher, and DFT didn't calculate them, so one may still be lower."]}, "run_times": {"this_property": ["r²SCAN single point with band energies, 2 runs (8 atoms, 64 k-points): 7 s (bands at 1 k-point) and 12 s (bands at 112 k-points) on 4 vCPUs (AMD EPYC).", "r²SCAN single point with band energies, 4 runs (8 atoms, 64 k-points): from 7 s (bands at 252 k-points) to 15 s (bands at 320 k-points) on 16 vCPUs (AMD EPYC), summing to 37 s.", "BoltzTraP2, band interpolation and Boltzmann transport (8 atoms, 3 bands, 599 irreducible k-points): 8 s on 4 vCPUs (AMD EPYC).", "Together these used 12 vCPU-minutes."]}}